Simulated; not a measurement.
{"series": "Ions by the loss of X from Zr(CO)X4, in the gas", "what_changes": "the ligand X", "about": "These values are gathered from the members' own records, and the series may have further members that aren't given here. A pair of members is compared in the methods that have both. The methods disagree on it if two put it in opposite orders, each by more than any stated margin, and it's otherwise too close to tell if one is within that margin. Signs are counted likewise. A percentage is null where the mean size is within the margin. Agreement between methods doesn't show that they're right.", "quantities": [{"quantity": "the threshold at 0 K of dissociative attachment, with the electron on what is lost, in eV", "methods_and_checks": ["A threshold is the least energy that an electron has to bring for the parts at rest, with no barrier or resonance calculated, and a negative one means that the step gives out energy. Single points in PySCF, in a triple-zeta basis with diffuse functions (quadruple zeta for CCSD(T)), on ωB97X-D3(BJ) structures, with a shared spin–orbit shift and, unless the value is vertical, zero-point energy. A member may never have been made. Each ion has the lowest form that any start reached. Other isomers weren't searched for, and may lie lower. Thresholds of attachment aren't checked against measurements."], "members": [{"member": "e⁻ + ZrF4(CO) → ZrF3(CO) + F⁻ (X = F)", "ωB97M-V": 3.17, "PBE0-D3(BJ)": 2.9, "r²SCAN-D4": 2.91, "B2GP-PLYP-D3(BJ)": 3.14, "CCSD(T)": 3.31}, {"member": "e⁻ + ZrCl4(CO) → ZrCl3(CO) + Cl⁻ (X = Cl)", "ωB97M-V": 0.94, "PBE0-D3(BJ)": 0.8, "r²SCAN-D4": 0.76, "B2GP-PLYP-D3(BJ)": 1.05, "CCSD(T)": 1.09}, {"member": "e⁻ + Zr(OMe)4(CO) → Zr(OMe)3(CO) + OCH3⁻ (X = OMe, methoxo)", "ωB97M-V": 2.97, "PBE0-D3(BJ)": 2.64, "r²SCAN-D4": 2.56, "B2GP-PLYP-D3(BJ)": 2.97}], "agreement": {"margin": 0.05, "all methods": {"on_each_member's_sign": {"agree": 3, "disagree": 0}, "on_each_pair's_order": {"agree": 3, "disagree": 0}}, "PBE0-D3(BJ) against ωB97M-V": {"on_each_member's_sign": {"agree": 3, "disagree": 0}, "on_each_pair's_order": {"agree": 3, "disagree": 0}, "mean_difference": -0.247, "mean_absolute_difference_as_percent_of_the_mean_size": 10.5, "mean_absolute_difference_in_changes_between_members_as_percent_of_their_mean_size": 8.5}, "r²SCAN-D4 against ωB97M-V": {"on_each_member's_sign": {"agree": 3, "disagree": 0}, "on_each_pair's_order": {"agree": 3, "disagree": 0}, "mean_difference": -0.283, "mean_absolute_difference_as_percent_of_the_mean_size": 12.0, "mean_absolute_difference_in_changes_between_members_as_percent_of_their_mean_size": 10.3}, "B2GP-PLYP-D3(BJ) against ωB97M-V": {"on_each_member's_sign": {"agree": 3, "disagree": 0}, "on_each_pair's_order": {"agree": 3, "disagree": 0}, "mean_difference": 0.0267, "mean_absolute_difference_as_percent_of_the_mean_size": 2.0, "mean_absolute_difference_in_changes_between_members_as_percent_of_their_mean_size": 6.3}, "CCSD(T) against ωB97M-V": {"on_each_member's_sign": {"agree": 2, "disagree": 0}, "on_each_pair's_order": {"agree": 1, "disagree": 0}, "mean_difference": 0.145, "mean_absolute_difference_as_percent_of_the_mean_size": 7.1, "mean_absolute_difference_in_changes_between_members_as_percent_of_their_mean_size": 0.4}}}, {"quantity": "the threshold at 0 K of dissociative ionisation, in eV", "methods_and_checks": ["A threshold is the least energy that an electron has to bring for the parts at rest, with no barrier or resonance calculated, and a negative one means that the step gives out energy. Single points in PySCF, in a triple-zeta basis with diffuse functions (quadruple zeta for CCSD(T)), on ωB97X-D3(BJ) structures, with a shared spin–orbit shift and, unless the value is vertical, zero-point energy. A member may never have been made. Each ion has the lowest form that any start reached. Other isomers weren't searched for, and may lie lower. The check that follows covers only the members that are marked as within it. On 16 measured thresholds of dissociative ionisation (of halomethanes, three hydrides and three carbonyls), ωB97M-V is off by a mean of 0.25 eV (2.1%), which passes the limit of 3% that was set beforehand, as do its trends."], "members": [{"member": "e⁻ + ZrF4(CO) → ZrF3(CO)⁺ + F + 2 e⁻ (X = F)", "ωB97M-V": 13.64, "PBE0-D3(BJ)": 13.48, "r²SCAN-D4": 13.59, "B2GP-PLYP-D3(BJ)": 13.6, "CCSD(T)": 13.67}, {"member": "e⁻ + ZrCl4(CO) → ZrCl3(CO)⁺ + Cl + 2 e⁻ (X = Cl)", "ωB97M-V": 11.76, "PBE0-D3(BJ)": 11.7, "r²SCAN-D4": 11.75, "B2GP-PLYP-D3(BJ)": 11.72, "CCSD(T)": 11.73}, {"member": "e⁻ + Zr(OMe)4(CO) → Zr(OMe)3(CO)⁺ + OCH3 + 2 e⁻ (X = OMe, methoxo)", "ωB97M-V": 9.85, "PBE0-D3(BJ)": 9.66, "r²SCAN-D4": 9.61, "B2GP-PLYP-D3(BJ)": 9.8}], "agreement": {"margin": 0.05, "all methods": {"on_each_member's_sign": {"agree": 3, "disagree": 0}, "on_each_pair's_order": {"agree": 3, "disagree": 0}}, "PBE0-D3(BJ) against ωB97M-V": {"on_each_member's_sign": {"agree": 3, "disagree": 0}, "on_each_pair's_order": {"agree": 3, "disagree": 0}, "mean_difference": -0.137, "mean_absolute_difference_as_percent_of_the_mean_size": 1.2, "mean_absolute_difference_in_changes_between_members_as_percent_of_their_mean_size": 3.4}, "r²SCAN-D4 against ωB97M-V": {"on_each_member's_sign": {"agree": 3, "disagree": 0}, "on_each_pair's_order": {"agree": 3, "disagree": 0}, "mean_difference": -0.1, "mean_absolute_difference_as_percent_of_the_mean_size": 0.9, "mean_absolute_difference_in_changes_between_members_as_percent_of_their_mean_size": 6.1}, "B2GP-PLYP-D3(BJ) against ωB97M-V": {"on_each_member's_sign": {"agree": 3, "disagree": 0}, "on_each_pair's_order": {"agree": 3, "disagree": 0}, "mean_difference": -0.0433, "mean_absolute_difference_as_percent_of_the_mean_size": 0.4, "mean_absolute_difference_in_changes_between_members_as_percent_of_their_mean_size": 0.3}, "CCSD(T) against ωB97M-V": {"on_each_member's_sign": {"agree": 2, "disagree": 0}, "on_each_pair's_order": {"agree": 1, "disagree": 0}, "mean_difference": 0.0, "mean_absolute_difference_as_percent_of_the_mean_size": 0.2, "mean_absolute_difference_in_changes_between_members_as_percent_of_their_mean_size": 3.2}}}, {"quantity": "the threshold at 0 K of dissociative attachment, with the electron on what remains, in eV", "methods_and_checks": ["A threshold is the least energy that an electron has to bring for the parts at rest, with no barrier or resonance calculated, and a negative one means that the step gives out energy. Single points in PySCF, in a triple-zeta basis with diffuse functions (quadruple zeta for CCSD(T)), on ωB97X-D3(BJ) structures, with a shared spin–orbit shift and, unless the value is vertical, zero-point energy. A member may never have been made. Each ion has the lowest form that any start reached. Other isomers weren't searched for, and may lie lower. Thresholds of attachment aren't checked against measurements."], "members": [{"member": "e⁻ + ZrF4(CO) → ZrF3(CO)⁻ + F (X = F)", "ωB97M-V": 4.92, "PBE0-D3(BJ)": 4.4, "r²SCAN-D4": 4.47, "B2GP-PLYP-D3(BJ)": 4.87, "CCSD(T)": 5.01}, {"member": "e⁻ + ZrCl4(CO) → ZrCl3(CO)⁻ + Cl (X = Cl)", "ωB97M-V": 2.12, "PBE0-D3(BJ)": 1.84, "r²SCAN-D4": 1.84, "B2GP-PLYP-D3(BJ)": 2.18, "CCSD(T)": 2.2}, {"member": "e⁻ + Zr(OMe)4(CO) → Zr(OMe)3(CO)⁻ + OCH3 (X = OMe, methoxo)", "ωB97M-V": 3.59, "PBE0-D3(BJ)": 3.05, "r²SCAN-D4": 2.92, "B2GP-PLYP-D3(BJ)": 3.67}], "agreement": {"margin": 0.05, "all methods": {"on_each_member's_sign": {"agree": 3, "disagree": 0}, "on_each_pair's_order": {"agree": 3, "disagree": 0}}, "PBE0-D3(BJ) against ωB97M-V": {"on_each_member's_sign": {"agree": 3, "disagree": 0}, "on_each_pair's_order": {"agree": 3, "disagree": 0}, "mean_difference": -0.447, "mean_absolute_difference_as_percent_of_the_mean_size": 12.6, "mean_absolute_difference_in_changes_between_members_as_percent_of_their_mean_size": 9.3}, "r²SCAN-D4 against ωB97M-V": {"on_each_member's_sign": {"agree": 3, "disagree": 0}, "on_each_pair's_order": {"agree": 3, "disagree": 0}, "mean_difference": -0.467, "mean_absolute_difference_as_percent_of_the_mean_size": 13.2, "mean_absolute_difference_in_changes_between_members_as_percent_of_their_mean_size": 13.9}, "B2GP-PLYP-D3(BJ) against ωB97M-V": {"on_each_member's_sign": {"agree": 3, "disagree": 0}, "on_each_pair's_order": {"agree": 3, "disagree": 0}, "mean_difference": 0.03, "mean_absolute_difference_as_percent_of_the_mean_size": 1.8, "mean_absolute_difference_in_changes_between_members_as_percent_of_their_mean_size": 4.6}, "CCSD(T) against ωB97M-V": {"on_each_member's_sign": {"agree": 2, "disagree": 0}, "on_each_pair's_order": {"agree": 1, "disagree": 0}, "mean_difference": 0.085, "mean_absolute_difference_as_percent_of_the_mean_size": 2.4, "mean_absolute_difference_in_changes_between_members_as_percent_of_their_mean_size": 0.4}}}]}